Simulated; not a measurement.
{"formula": "Hf3TeCl7", "space_group": "Cm", "property": "effective masses", "method": {"name": "r²SCAN+rVV10 without spin–orbit coupling or phonons, as the bare bands' conductivity masses, averaged over each edge's carriers at 300 K", "program": "The DFT code and BoltzTraP2 26.3.1", "known_error": "We have no test on magnets or on bands as narrow as its holes', whose masses depend strongly on the functional, and whose real carriers often hop as small polarons."}, "notes": ["The layers lie in the ab plane.", "A carrier's mass is the harmonic mean over directions.", "The distance to the next band is the least at one k-point, among the states within 0.1 eV of the edge.", "The moments are held in their order, which a real crystal may have lost at 300 K. Another order, even of nearly the same energy, can halve or double a heavy mass.", "The remaining notes are on the crystal's structure and ground state.", "r²SCAN+rVV10 can choose the wrong magnetic order, or give one to a crystal that really has none."], "caution": "Some of these results are doubtful; see the notes after them.", "structure": {"cell": {"a": 12.601, "b": 7.04, "c": 6.754, "beta": 93.63}, "sites": [["Hf", "2a", 0, 0, 0], ["Hf", "4b", 0.226, 0.2118, 0.0085], ["Te", "2a", 0.1279, 0, 0.6844], ["Cl", "2a", 0.3194, 0, 0.2605], ["Cl", "2a", 0.655, 0, 0.809], ["Cl", "2a", 0.8252, 0, 0.2186], ["Cl", "4b", 0.0716, 0.2595, 0.2201], ["Cl", "4b", 0.3909, 0.2437, 0.8172]], "relaxed_in": "r²SCAN+rVV10", "starting_structure": "a calculated one from the Alexandria database"}, "values": {"electron_mass_mₑ": 2.4, "electron_masses_by_direction_mₑ": {"at 4° from a": 1.6, "along b": 2.4, "at 4° from the normal to the ab plane": 5.3}, "electron_mass_within_layers_mₑ": 1.9, "electron_density_of_states_mass_mₑ": 2.3, "effective_density_of_conduction_states_at_300_K_per_cm3": 8.9e+19, "distance_to_the_next_conduction_band_of_its_spin_eV": 0.24, "hole_mass_mₑ": 8.4, "hole_masses_by_direction_mₑ": {"at 27° from [10−1]": 6.5, "at 7° from [101]": 7.4, "along b": 15}, "hole_mass_within_layers_mₑ": 9.7, "hole_density_of_states_mass_mₑ": 7.2, "effective_density_of_valence_states_at_300_K_per_cm3": 4.8e+20, "distance_to_the_next_valence_band_of_its_spin_eV": 0.03}, "ground_state": {"method": "r²SCAN+rVV10", "program": "dft", "energy_above_hull_meV_per_atom": 32, "magnetic_order": "antiferromagnetic"}, "notes_on_the_results": {"notes": ["The gap of these bands, 0.49 eV, is well under HSE06's, 1.00, so their edges may be other states than the real ones, or have other shapes.", "The magnetic cell is twice as large as the crystal's primitive cell. That folds the bands, so the next band can be the same one, brought from another wavevector.", "The remaining notes are on the crystal's structure and ground state.", "In r²SCAN+rVV10, a gap as narrow as this crystal's is often half the real one, or less."]}, "run_times": {"this_property": ["r²SCAN+rVV10 single point with band energies, 5 runs (22 atoms, 72 k-points, spin-polarised): from 42 s (bands at 23 k-points) to 3.1 min (bands at 320 k-points) on 16 vCPUs, summing to 9.3 min.", "BoltzTraP2, band interpolation and Boltzmann transport (22 atoms, 12 bands, 226 irreducible k-points): 3 s on 4 vCPUs (AMD EPYC).", "Together these used 2.5 vCPU-hours."]}}